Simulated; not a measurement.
{"material": "Fm-3m TbTe(100) on Fm-3m TaN(100)", "family": "joints between two conductors", "design": {"substrate": "TaN Fm-3m", "film": "TbTe", "fit": 1}, "method": "One abrupt interface between two stoichiometric slabs in vacuum, at 0 K, with the film strained to the substrate. Indices are on the axes of each space group's standard setting. Each crystal was relaxed beforehand in r²SCAN+rVV10 in VASP. The learned potential PET-MAD ranked its faces and endings, and with D3 chose the arrangement, and but for magnetic metals and some other magnets set the film's thinning and inner displacements and each slab's far face, which DFT holds as they are. r²SCAN+rVV10 in our DFT code (PAW, 480 eV, dipole correction) relaxed up to 6 Å on each side of the interface, and the same atoms of each slab alone, for up to three pairs of endings. The values are those of the pair with the highest work of separation less the cost of its two cuts, which is the potential's less what the bare slabs gain in DFT.", "check_against_measurements": {"summary": "The works were compared with published values for 30 pairs. The 6 pairs of solid elements, whose values rest on estimated surface energies, were 0.27 J/m² off (root mean square), but the 24 of a metal on a carbide, nitride or boride, mostly measured as liquid drops and then raised by 28% (the median by which the solid metals' calculated surface energies exceed their liquids' measured surface tensions), were 1.3 J/m² too high on average, and their differences hardly beat predicting none (1.15 against 1.26 J/m²). The work functions of 41 faces, nearly all of elements, were 0.31 eV off, and 0.11 eV too low on average. Works between other compounds, and the distance, are unchecked. About a fifth of the library was added after this comparison: most of its magnets, ordered alloys and semimetals, every crystal of over 24 atoms, and those with Pr, Nd or a noble gas.", "properties": {"work of separation": {"bar": "missed, with an error in a change of 1.18 J/m², against a bar of 0.45 and 1.44 for predicting no change", "least_change_taken_as_resolved": "1.45 J/m²"}, "contact potential": {"bar": "missed, with an error in a change of 0.41 eV, against a bar of 0.30 and 0.82 for predicting no change", "least_change_taken_as_resolved": "0.45 eV"}}}, "known_limit": "Where our DFT code holds a lanthanide's 4f shell in the core, it uses pslibrary's PAW files with an added f projector. That projector was set by agreement with VASP, so a repeat in VASP isn't wholly independent.", "warnings": ["The 4f electrons of Tb are held in the core, as for a trivalent atom, by pslibrary's PAW files with an added f projector that was set by agreement with VASP.", "Nothing tests whether the two crystals would react, or whether this interface could be grown. Other faces, endings or oxygen contents can give very different values."], "caution": "Some of these results are doubtful; see the notes after them.", "substrate": {"formula": "TaN", "space_group": "Fm-3m", "lattice_lengths_A": [4.389, 4.389, 4.389], "face": "(100)", "cells_in_the_ending": 1, "outer_planes_before_relaxing": "TaN, TaN at 2.2 Å", "bare_work_function_eV": 3.09}, "film": {"formula": "TbTe", "space_group": "Fm-3m", "lattice_lengths_A": [6.145, 6.145, 6.145], "face": "(100)", "cells_in_the_ending": 1, "outer_planes_before_relaxing": "TbTe, TbTe at 3.1 Å", "note": "The lattice lengths are the unstrained crystal's, and the bare levels the strained film's.", "bare_work_function_eV": 3.27}, "fit": "1 cell of TbTe(100) on 2 of TaN(100), with [01-1] along [001], in 19.3 Å² and 32 atoms; the film is strained by +1.0% and +1.0% in the plane and +0.0% along its normal", "values": {"work_of_separation_J_per_m2": 1.27, "shortest_distance_across_A": 2.33, "contact_potential_eV": 0.18}, "standard_errors": {}, "definitions": {"work_of_separation_J_per_m2": "The energy to part the interface into two relaxed slabs, with the film still strained.", "shortest_distance_across_A": "The shortest distance between an atom of the substrate and one of the film.", "contact_potential_eV": "The film's work function less the substrate's, on the bare faces that join."}, "search": ["the learned potential PET-MAD, with D3's dispersion, relaxed 32 placings, and has a work of separation of 1.02 J/m² for this one", "TaN ends, before relaxing and in one cell of its face, in TaN, TaN at 2.2 Å", "TbTe ends, before relaxing and in one cell of its face, in TbTe, TbTe at 3.1 Å", "the potential has no spin, and was given Y in place of Tb"], "other_endings": [], "bonding": "shortest distance across 2.33 Å (Tb–N, the film's atom first); contacts within 1.17 times their covalent radii and 0.7 Å of both atoms' shortest: Tb–N 5.2 per nm² at 2.33 Å", "structure": {"cell_A": [[3.103, 3.103, 0.0], [-3.103, 3.103, 0.0], [0.0, 0.0, 38.4]], "symbols": "Ta N Ta N Ta N Ta N Ta N Ta N Ta N Ta N Ta N Ta N Ta N Ta N Tb Te Tb Te Tb Te Tb Te", "substrate_atoms": 24, "positions_from_the_learned_potential_A": [[1.27, 1.45, 7.46], [2.83, 3.0, 7.1], [2.87, 3.02, 9.39], [1.31, 1.48, 9.64], [1.26, 1.46, 11.85], [2.8, 3.01, 11.64], [2.81, 3.1, 13.85], [-1.69, 4.5, 14.15], [1.39, 1.42, 16.37], [2.81, 3.1, 16.07], [2.89, 2.99, 18.33], [1.34, 1.44, 18.62], [1.27, 4.55, 7.46], [-0.28, 3.0, 7.1], [-0.24, 3.02, 9.39], [1.31, 4.58, 9.64], [1.26, 4.57, 11.85], [-0.3, 3.01, 11.64], [-0.15, 2.96, 13.85], [1.25, 4.66, 14.1], [1.27, 4.63, 16.3], [-0.15, 2.96, 16.07], [-0.21, 3.0, 18.33], [1.35, 4.54, 18.5], [1.35, 4.55, 30.71], [1.35, 1.44, 31.3], [1.36, 1.44, 28.19], [1.36, 4.54, 27.79], [1.36, 4.54, 24.8], [1.36, 1.44, 24.85], [1.36, 1.44, 20.98], [1.36, 4.54, 21.8]], "relaxed_positions_A": [[1.27, 1.45, 7.46], [2.83, 3.0, 7.1], [2.87, 3.02, 9.39], [1.31, 1.48, 9.64], [1.26, 1.46, 11.85], [2.8, 3.01, 11.64], [3.1, 3.07, 13.82], [-1.54, 4.58, 14.15], [1.52, 1.47, 16.37], [3.02, 3.08, 16.11], [3.09, 3.02, 18.26], [1.51, 1.49, 18.75], [1.27, 4.55, 7.46], [-0.28, 3.0, 7.1], [-0.24, 3.02, 9.39], [1.31, 4.58, 9.64], [1.26, 4.57, 11.85], [-0.3, 3.01, 11.64], [0.02, 3.02, 13.81], [1.54, 4.6, 14.08], [1.44, 4.6, 16.26], [-0.05, 2.99, 16.11], [-0.04, 3.07, 18.26], [1.54, 4.59, 18.46], [1.39, 4.68, 30.43], [1.39, 1.58, 31.02], [1.4, 1.57, 27.91], [1.4, 4.68, 27.51], [1.38, 4.68, 24.55], [1.38, 1.58, 24.55], [1.41, 1.56, 21.07], [1.4, 4.66, 21.53]], "largest_force_eV_per_A": 0.058}, "notes_on_the_results": {"warnings": ["In the joined cell, through much of the slab of TbTe, some distances between neighbours have changed by about 0.3 Å beyond any strain, so it may no longer have the structure that is named."]}, "run_times": ["structure search with the learned potential PET-MAD and D3 (32 atoms): 82 s on 16 vCPUs (AMD EPYC).", "r²SCAN+rVV10 relaxation of a slab in our DFT code, 3 runs (8 to 32 atoms): 33 to 221 s each on 16 vCPUs (AMD EPYC, Intel Xeon).", "r²SCAN+rVV10 single point of a slab in our DFT code, 3 runs (8 to 32 atoms): 15 to 46 s each on 16 vCPUs (AMD EPYC, Intel Xeon)."]}